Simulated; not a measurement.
{"formula": "ScPd3", "space_group": "Pm-3m", "property": "phonon spectrum", "method": {"name": "harmonic phonons by finite displacements in r²SCAN", "program": "The DFT code for the forces and phonopy 4.13 for the interpolation, with our own scripts for the force constants and sums", "known_error": "In our tests on crystals that r²SCAN makes metals without moments, the entropy at 298 K was typically 2% from the measured one and at worst 13% too low (13 crystals), the highest optical frequency at Γ, without any longitudinal shift, typically 4% and at worst 14% (14), and the zone's boundary wasn't tested."}, "notes": ["The force constants are from frozen waves at 5 distinct wavevectors, on a superlattice that is at least 11 Å across.", "The electrons are smeared by 0.15 eV, which weakens any anomaly that comes from the Fermi surface.", "The sums over the modes are given whether or not the crystal survives to each temperature, and leave out anharmonicity, thermal expansion and the electrons' part.", "The k-points can move a metal's low modes far: in our tests a denser mesh raised one by half in one metal, and made a large imaginary one real in another.", "An instability that the Fermi surface causes between the calculated wavevectors could be missed, as could a weak one to a uniform strain.", "The Debye temperature is that of a Debye spectrum with the same mean frequency, and can lie far from the usual one, which rests on the sound waves.", "The dispersion's lines are in the reciprocal axes of the conventional cell, and run from Γ up to the wave that doubles the primitive cell. A point with * is interpolated, which is least sure for the lowest branches, and can make a real mode imaginary."], "structure": {"cell": {"a": 3.974}, "sites": [["Sc", "1a", 0, 0, 0], ["Pd", "3c", 0, 0.5, 0.5]], "relaxed_in": "r²SCAN", "starting_structure": "a measured one from the Crystallography Open Database"}, "values": {"has_imaginary_modes": false, "highest_frequency_cm-1": 216, "optical_frequencies_at_gamma_cm-1": [131, 131, 131, 157, 157, 157, 204, 204, 204], "frequencies_at_zone_boundary_cm-1": {"R": [70, 70, 70, 96, 96, 116, 116, 116, 209, 209, 209, 215], "M": [79, 98, 116, 116, 128, 128, 150, 178, 188, 188, 206, 206], "X": [97, 97, 110, 110, 128, 147, 154, 173, 173, 189, 189, 216]}, "dispersion_cm-1": {"(ζ, 0, 0)": {"ζ = 0": [0, 0, 0, 131, 131, 131, 157, 157, 157, 204, 204, 204], "ζ = 1/8*": [31, 31, 49, 131, 131, 131, 158, 158, 160, 203, 203, 205], "ζ = 1/4*": [60, 60, 93, 127, 127, 130, 162, 162, 166, 199, 199, 208], "ζ = 3/8*": [83, 83, 119, 119, 127, 128, 164, 169, 169, 193, 193, 213], "ζ = 1/2": [97, 97, 110, 110, 128, 147, 154, 173, 173, 189, 189, 216]}, "(ζ, ζ, 0)": {"ζ = 0": [0, 0, 0, 131, 131, 131, 157, 157, 157, 204, 204, 204], "ζ = 1/8*": [33, 44, 73, 127, 131, 133, 155, 158, 166, 202, 202, 206], "ζ = 1/4*": [61, 82, 115, 122, 129, 141, 145, 161, 181, 196, 201, 208], "ζ = 3/8*": [79, 99, 112, 122, 126, 128, 158, 169, 186, 189, 204, 207], "ζ = 1/2": [79, 98, 116, 116, 128, 128, 150, 178, 188, 188, 206, 206]}, "(ζ, ζ, ζ)": {"ζ = 0": [0, 0, 0, 131, 131, 131, 157, 157, 157, 204, 204, 204], "ζ = 1/8*": [44, 44, 91, 123, 133, 133, 156, 156, 172, 201, 201, 206], "ζ = 1/4": [73, 73, 104, 131, 131, 142, 142, 149, 194, 200, 200, 205], "ζ = 3/8*": [79, 79, 81, 110, 110, 123, 123, 144, 206, 206, 206, 209], "ζ = 1/2": [70, 70, 70, 96, 96, 116, 116, 116, 209, 209, 209, 215]}}, "density_of_states": {"bin_width_cm-1": 20, "percent_of_modes": [0, 0, 1, 6, 11, 11, 20, 12, 7, 14, 17]}, "mean_frequency_cm-1": 145, "mean_frequency_by_element_cm-1": {"Sc": 184, "Pd": 132}, "debye_temperature_of_the_mean_frequency_K": 278, "widest_gap_cm-1": 0, "zero_point_energy_meV_per_atom": 27.0, "vibrational_free_energy_meV_per_atom": {"50 K": 27, "100 K": 22, "200 K": 2, "298 K": -30, "600 K": -172, "1000 K": -419}, "vibrational_entropy_J_per_K_mol_atoms": {"50 K": 3.4, "100 K": 12.3, "200 K": 26.5, "298 K": 35.8, "600 K": 52.8, "1000 K": 65.5}, "isochoric_heat_capacity_J_per_K_mol_atoms": {"50 K": 8.0, "100 K": 17.4, "200 K": 22.6, "298 K": 23.9, "600 K": 24.7, "1000 K": 24.8}, "isochoric_specific_heat_at_298_K_J_per_g_K": 0.262, "mean_on_site_force_constant_N_per_m": {"Sc": 93, "Pd": 120}, "rms_displacement_along_one_axis_at_298_K_Å": {"Sc": 0.081, "Pd": 0.076}, "rms_displacement_along_one_axis_at_0_K_Å": {"Sc": 0.047, "Pd": 0.037}}, "ground_state": {"method": "r²SCAN", "program": "dft", "energy_above_hull_meV_per_atom": 0, "magnetic_order": "none"}, "notes_on_the_results": {"notes": ["The zone's boundary is listed only where a wave doubles the cell. The softest mode there has 100% of its kinetic energy on Pd. Pd moves furthest.", "The spectrum has no gap wider than 6 cm⁻¹."]}, "run_times": {"this_property": ["r²SCAN single point (4 atoms, 2,000 k-points): 8 s on 4 vCPUs (AMD EPYC).", "r²SCAN single point, 8 runs: from 19 s (4 atoms, 2,000 k-points) to 79 s (16 atoms, 500 k-points) on 16 vCPUs (AMD EPYC), summing to 5.5 min.", "phonopy, phonon spectrum and thermal properties from given force constants (4 atoms): 2 s on 4 vCPUs (AMD EPYC).", "phonopy, phonon density of states from given force constants (4 atoms): 2 s on 4 vCPUs (AMD EPYC).", "phonopy, phonon dispersion from given force constants (4 atoms): 2 s on 4 vCPUs (AMD EPYC).", "Together these used 89 vCPU-minutes."]}}